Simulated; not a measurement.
{"formula": "ScFe5Ga7", "space_group": "Imm2", "property": "plasma frequency and Fermi velocity", "method": {"name": "r²SCAN", "program": "The DFT code and BoltzTraP2 26.3.1", "known_error": "In our tests on 28 metals, its plasma frequencies missed the measured ones by 13% in the median and were mostly too high, most of all in the magnets Fe and FeSn, at 1.7 and 2.6 times the measured."}, "notes": ["BoltzTraP2 interpolated the bands from 1245 irreducible k-points. The sums over the Fermi surface are at 300 K, without spin–orbit coupling. The plasma frequency is Drude's, unscreened. All electrons are taken to have one mean free path λ, which isn't calculated. Correlations that make electrons heavier are left out.", "These are the figures of the magnetic order that is given, and can change much with that order.", "The remaining notes are on the crystal's structure and ground state.", "r²SCAN puts the magnetic metals Cr, Fe and Co too low in energy beside many of their compounds, so one that has been made can seem unstable, most of all where that element is among its competing phases.", "r²SCAN can give a metal moments that are too large, or that the real one lacks, and can choose the wrong order."], "structure": {"cell": {"a": 5.025, "b": 8.567, "c": 8.569}, "sites": [["Sc", "2a", 0, 0, 0], ["Fe", "2b", 0, 0.5, 0.2633], ["Fe", "8e", 0.2479, 0.2505, 0.7543], ["Ga", "2a", 0, 0, 0.3375], ["Ga", "2a", 0, 0, 0.6756], ["Ga", "2b", 0, 0.5, 0.7343], ["Ga", "4d", 0, 0.3012, 0.4978], ["Ga", "4d", 0, 0.3359, 0.0107]], "relaxed_in": "r²SCAN", "starting_structure": "a calculated one from the Alexandria database"}, "values": {"plasma_frequency_eV": 3.25, "rms_fermi_velocity_1e5_m_per_s": 3.73, "resistivity_times_mean_free_path_1e-16_ohm_m2": 20.2, "lowest_plasma_frequency_eV": 2.87, "highest_plasma_frequency_eV": 3.81, "resistivity_times_mean_free_path_along_best_axis_1e-16_ohm_m2": 15.3, "resistivity_times_mean_free_path_along_worst_axis_1e-16_ohm_m2": 24.6, "spin_polarisation_of_current_percent": 50}, "ground_state": {"method": "r²SCAN", "program": "dft", "energy_above_hull_meV_per_atom": 12, "magnetic_order": "ferromagnetic"}, "notes_on_the_results": {"notes": ["The plasma frequency is 3.81 eV along c, 2.98 along b and 2.87 along a, with a root mean square of 3.25.", "The resistivity times λ is 15.3 × 10⁻¹⁶ Ω m² along c, 23.5 along b and 24.6 along a, with a harmonic mean of 20.2.", "The mean plasma frequency is 2.81 eV for the majority spin and 1.63 eV for the minority spin, which add in squares. In these sums the two spins have 0.17 and 0.25 states per eV and atom, with root-mean-square velocities of 5.09 and 2.42 × 10⁵ m/s. With one relaxation time, the current's spin polarisation is 50%, in favour of the majority spin."]}, "run_times": {"this_property": ["r²SCAN single point with band energies, 9 runs (13 atoms, 576 k-points, spin-polarised): from 42 s (bands at 72 k-points) to 85 s (bands at 463 k-points) on 16 vCPUs (AMD EPYC), summing to 10 min.", "BoltzTraP2, band interpolation and Boltzmann transport, 4 runs (13 atoms): from 9 s (13 bands, 72 irreducible k-points) to 14 s (13 bands, 1,245 irreducible k-points) on 4 vCPUs (Intel Xeon), summing to 42 s.", "Together these used 2.8 vCPU-hours."]}}